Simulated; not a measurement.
{"formula": "Sm3AuO6", "space_group": "P-1", "property": "electronic permittivity and Born charges", "method": {"name": "HSE06 perturbation theory, with the ions held, on the structure from r²SCAN", "program": "our DFT code", "known_error": "In our tests of HSE06 on 19 crystals without moments, the electronic permittivity was typically 2% from the measured one, and at worst 35% too low, but no tested crystal had 4f in the core."}, "notes": ["The indices and the reflectance, at normal incidence, hold well below the gap and above the vibrations, and the polarisability is by Clausius and Mossotti's relation. A single permittivity is a mean over directions, and the single index and the reflectance follow from the mean electronic permittivity. The principal indices are listed lowest first, and the birefringence is their spread.", "Tensors have x along a and y in the plane of a and b, and a Born tensor is that of the atom at its site's listed position, with a row for each direction of the field. An element's sites are numbered in the structure's order.", "The structure's stability wasn't tested in HSE06.", "The values leave out spin–orbit coupling.", "The remaining notes are on the crystal's structure and ground state.", "Sm is calculated as trivalent, with its 4f electrons held in the core, so their moment and levels are left out. Its PAW file is pslibrary's, regenerated with an added f projector that was set by agreement with VASP.", "Sm's empty 4f level may really lie below the conduction band, and narrow the gap.", "The gap in r²SCAN is usually too narrow, unless a real 4f level lies inside it.", "The ground state's values with spin–orbit coupling are our DFT code's without it, plus the changes that VASP finds in r²SCAN, since our DFT code can't add it with our PAW files that hold 4f electrons in the core."], "caution": "Some of these results are doubtful; see the notes after them.", "values": {"electronic_permittivity": 4.41, "refractive_index": 2.1, "principal_refractive_indices": [1.945, 2.122, 2.221], "birefringence": 0.276, "reflectance_below_the_gap": 0.126, "electronic_polarisability_Å3_per_formula_unit": 18.3, "electronic_permittivity_tensor": [[4.03, 0.11, -0.34], [0.11, 4.92, 0.01], [-0.34, 0.01, 4.27]], "born_charges_e": [{"site": "Sm1", "mean": 4.06, "tensor": [[4.4, 0.19, -0.4], [0.01, 3.52, -0.28], [-0.02, -0.63, 4.26]]}, {"site": "Sm2", "mean": 4.05, "tensor": [[3.66, -0.03, 0.11], [0.05, 4.61, 0.03], [0.02, 0.23, 3.88]]}, {"site": "Au", "mean": 1.93, "tensor": [[1.06, 0.15, -1.0], [0.13, 3.03, 0.26], [-1.09, 0.34, 1.71]]}, {"site": "O1", "mean": -2.23, "tensor": [[-2.02, 0.23, 0.38], [0.39, -2.38, -0.48], [0.4, -0.33, -2.28]]}, {"site": "O2", "mean": -2.17, "tensor": [[-1.95, -0.41, 0.05], [-0.57, -2.79, 0.62], [0.11, 0.43, -1.79]]}, {"site": "O3", "mean": -2.65, "tensor": [[-2.42, 0.04, 0.17], [0.06, -2.72, -0.16], [0.02, -0.19, -2.8]]}]}, "structure": {"cell": {"a": 3.727, "b": 5.629, "c": 7.073, "alpha": 90.74, "beta": 103.02, "gamma": 91.11}, "sites": [["Sm", "1a", 0, 0, 0], ["Sm", "2i", 0.3896, 0.471, 0.7335], ["Au", "1b", 0, 0, 0.5], ["O", "2i", 0.1293, 0.7923, 0.2954], ["O", "2i", 0.1555, 0.3003, 0.3835], ["O", "2i", 0.4834, 0.7443, 0.9792]], "relaxed_in": "r²SCAN", "starting_structure": "a measured one from the Crystallography Open Database"}, "ground_state": {"method": "r²SCAN", "program": "our DFT code", "energy_above_hull_meV_per_atom": 0, "magnetic_order_without_4f_moments": "none"}, "notes_on_the_results": {"notes": ["The field's k-mesh was a little too coarse. So HSE06's response is corrected by two thirds of the change that r²SCAN shows from that mesh to a converged one, since HSE06's electronic permittivity changed by about that share in our tests. Uncorrected, the mean electronic permittivity is 4.36."]}, "run_times": {"this_property": ["Our DFT code, HSE06 single point (10 atoms, 32 k-points): 48 s on 16 vCPUs (AMD EPYC).", "Our DFT code, HSE06 DFPT permittivity and Born charges with their ground state (10 atoms, 32 k-points): 4.8 min on 16 vCPUs (AMD EPYC).", "Our DFT code, r²SCAN DFPT permittivity and Born charges with their ground state, 2 runs (10 atoms): 29 s (32 k-points) and 1.9 min (108 k-points, 192-point k-mesh for the field's response in a reduced basis, 648-point k-mesh for the sum of the electric susceptibility) on 16 vCPUs (AMD EPYC).", "Together these used 2.1 vCPU-hours."]}}